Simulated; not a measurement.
{"material": "amorphous Al₄₆B₃₈Zr₁₆ oxide", "family": "silicate glasses and oxynitrides", "design": {"base": "Al", "second": "B", "second_percent": 38, "third": "Zr", "third_percent": 16, "fourth": null, "fourth_percent": 0, "nitrogen": 0}, "nominal_atomic_percent": {"Al": 17.83, "B": 14.73, "O": 61.24, "Zr": 6.2}, "method": "One cell of this glass, which learned potentials quenched from the melt and DFT then relaxed. One cell's values scatter about the glass's. Springs kept the hot anions from pairing. So fast a quench leaves more disorder than a real glass has, and the composition may really crystallise or unmix. VASP then calculated the cells in r²SCAN+rVV10 at one k-point, without spin. A cell counts as relaxed if no force is over 0.15 eV/Å. A learned potential proposes how the ions follow a strain or a field, and directions in which it slides are pinned. That can leave one cell's modulus a fifth too high. The moduli are Voigt's averages, an upper bound. Neighbours are counted within 1.32 times the cation's usual distance to its three nearest anions, and their means are over the cations. The mean bond length averages each kind of bond's median. The formation energy is from the elements' crystals and molecules, whose runs had their own cutoff and k-meshes, with no correction. The electrons' responses are plain r²SCAN's. The spectrum is of independent electrons on a finer mesh, with the empty bands raised by HSE06's shift. Tauc's line is fitted where α is 30,000 to 200,000 per cm, and no gap is given where it ends well below the cells' lowest transitions. The index is at 633 nm, from ε∞ in a finite field, with that spectrum's dispersion.", "check_against_measurements": {"summary": "Against measurements on dense films and bulk glasses of oxides and oxynitrides, this method's mean error, and its root-mean-square error in a change, were: density 1% low and 5% (45 cases); Young's modulus 18% low and 21% (29 cases); index 1% high and 3% (34 cases); dielectric constant κ 3% low and 37% (76 cases); Tauc gap 13% low and 23% (31 cases, and 1 with no value). Over amorphous materials of all sorts, they were 1% high and 2% for 50 bond lengths, and 1% high and 13% for 53 coordination numbers. No formation energy or thermal conductivity was compared.", "properties": {"density": {"bar": "met", "least_change_taken_as_resolved": "12%"}, "Young's modulus": {"bar": "missed, with an error in a change of 21% (23% among films), against a bar of 11% and 64% for predicting no change", "least_change_taken_as_resolved": "26%"}, "refractive index": {"bar": "missed, with an error in a change of 4.1% among films, against a bar of 3.5% and 19% for predicting no change", "least_change_taken_as_resolved": "7%"}, "dielectric constant κ": {"bar": "missed, with an error in a change of 37% (45% among films), against a bar of 15% and 90% for predicting no change", "least_change_taken_as_resolved": "57%"}, "Tauc gap": {"bar": "missed, with an error in a change of 23%, against a bar of 9% and 39% for predicting no change", "least_change_taken_as_resolved": "26%"}, "mean bond length": {"bar": "missed, with an error in a change of 2.7% among films, against a bar of 2% and 22% for predicting no change", "least_change_taken_as_resolved": "4%"}, "mean coordination number": {"bar": "missed, with an error in a change of 13% (15% among films), against a bar of 10% and 69% for predicting no change", "least_change_taken_as_resolved": "17%"}}}, "atoms_in_the_cell": {"Al": 18, "B": 14, "O": 60, "Zr": 6}, "density_g_per_cm3": 3.167, "youngs_modulus_gpa": 108.62, "mean_coordination": 4.342, "mean_bond_length_angstrom": 1.786, "formation_energy_ev_per_atom": -3.053, "bulk_modulus_gpa": 79.284, "shear_modulus_gpa": 42.708, "failures": [], "structure_from_the_learned_potential": {"cubic_cell_side_angstrom": 10.404, "positions_angstrom": {"Al": [[2.926, 10.123, 8.287], [6.684, 1.939, 4.868], [3.938, 1.882, 9.953], [4.369, 4.08, 7.576], [0.483, 4.397, 2.976], [1.17, 7.976, 8.034], [0.891, 2.818, 0.385], [9.764, 8.576, 6.1], [8.156, 5.151, 9.316], [6.561, 8.345, 2.079], [8.096, 8.062, 8.305], [10.044, 3.597, 8.011], [6.773, 0.862, 1.015], [8.942, 1.176, 6.268], [6.778, 7.894, 5.183], [1.321, 8.075, 4.485], [1.056, 10.232, 2.106], [8.992, 7.011, 3.294]], "B": [[7.194, 3.397, 7.264], [2.999, 1.876, 7.043], [5.817, 10.08, 8.128], [9.071, 8.63, 0.854], [8.845, 1.14, 3.235], [0.212, 3.603, 5.767], [8.646, 4.059, 1.61], [4.827, 6.212, 6.01], [5.653, 10.212, 4.037], [4.471, 7.081, 0.877], [2.532, 6.155, 2.646], [3.451, 9.444, 0.551], [0.748, 5.545, 9.543], [7.627, 0.939, 8.827]], "O": [[7.474, 2.37, 6.406], [5.963, 0.396, 5.212], [9.788, 7.987, 7.81], [7.909, 1.18, 2.289], [0.252, 4.613, 6.629], [0.492, 3.424, 4.457], [10.066, 10.314, 5.844], [2.552, 9.461, 1.51], [8.38, 1.45, 4.517], [1.428, 4.536, 10.229], [7.984, 1.166, 10.1], [2.799, 2.653, 0.782], [2.485, 1.827, 3.443], [10.018, 3.511, 1.628], [3.587, 0.053, 10.025], [8.207, 3.744, 8.132], [9.911, 7.981, 4.391], [5.574, 6.91, 1.836], [8.346, 7.916, 1.832], [10.07, 5.852, 2.79], [8.046, 4.464, 0.477], [4.606, 9.839, 7.64], [4.161, 5.812, 7.181], [1.562, 9.695, 3.824], [7.928, 4.171, 2.777], [4.72, 4.25, 1.967], [3.22, 6.57, 1.496], [8.746, 8.825, 9.949], [5.282, 1.811, 0.773], [6.442, 9.612, 1.002], [2.135, 4.829, 2.471], [3.377, 3.063, 6.556], [6.496, 8.934, 8.476], [6.049, 4.027, 7.22], [4.293, 8.361, 0.248], [3.071, 1.557, 8.381], [10.222, 9.271, 1.188], [7.333, 6.533, 8.737], [7.386, 6.663, 4.01], [1.221, 8.1, 6.22], [0.783, 1.078, 0.79], [2.491, 0.798, 6.351], [10.26, 2.394, 6.457], [5.419, 7.447, 6.239], [6.211, 8.929, 3.802], [2.295, 6.897, 3.709], [4.982, 0.431, 3.061], [10.17, 0.844, 3.137], [6.303, 0.929, 8.421], [9.927, 5.127, 9.07], [1.148, 9.804, 8.66], [8.659, 0.612, 7.979], [4.995, 5.549, 4.861], [1.32, 6.696, 9.28], [0.134, 2.388, 9.21], [4.637, 6.215, 10.058], [4.208, 3.635, 9.271], [2.97, 8.254, 8.195], [7.959, 8.412, 6.321], [5.701, 3.025, 3.948]], "Zr": [[3.424, 4.7, 0.464], [4.203, 2.237, 2.599], [1.202, 1.033, 4.778], [4.783, 7.596, 8.431], [10.112, 0.242, 9.724], [6.113, 5.013, 3.223]]}}, "structure_relaxed_by_dft": {"cubic_cell_side_angstrom": 10.398, "positions_angstrom": {"Al": [[2.925, 10.115, 8.282], [6.676, 1.939, 4.861], [3.936, 1.883, 9.941], [4.366, 4.091, 7.571], [0.498, 4.386, 2.974], [1.174, 7.969, 8.036], [0.895, 2.81, 0.386], [9.764, 8.566, 6.101], [8.136, 5.143, 9.32], [6.564, 8.34, 2.081], [8.094, 8.056, 8.297], [10.029, 3.595, 8.017], [6.779, 0.879, 1.009], [8.928, 1.171, 6.258], [6.783, 7.885, 5.181], [1.332, 8.065, 4.49], [1.053, 10.226, 2.101], [8.997, 6.989, 3.298]], "B": [[7.184, 3.403, 7.257], [2.992, 1.885, 7.032], [5.815, 10.079, 8.112], [9.064, 8.611, 0.857], [8.839, 1.156, 3.221], [0.217, 3.608, 5.774], [8.645, 4.049, 1.622], [4.809, 6.212, 5.996], [5.644, 10.196, 4.043], [4.475, 7.076, 0.877], [2.542, 6.146, 2.654], [3.458, 9.444, 0.561], [0.737, 5.547, 9.551], [7.619, 0.951, 8.813]], "O": [[7.466, 2.38, 6.395], [5.972, 0.388, 5.219], [9.788, 7.981, 7.807], [7.902, 1.235, 2.276], [0.271, 4.616, 6.643], [0.496, 3.422, 4.461], [10.055, 10.305, 5.83], [2.553, 9.462, 1.518], [8.371, 1.448, 4.511], [1.422, 4.53, 10.229], [7.983, 1.179, 10.085], [2.793, 2.651, 0.77], [2.454, 1.81, 3.405], [10.019, 3.497, 1.636], [3.584, 0.059, 10.021], [8.194, 3.743, 8.135], [9.914, 7.96, 4.398], [5.582, 6.897, 1.84], [8.342, 7.896, 1.842], [10.09, 5.849, 2.769], [8.037, 4.447, 0.485], [4.603, 9.823, 7.629], [4.143, 5.817, 7.172], [1.549, 9.687, 3.823], [7.933, 4.173, 2.797], [4.723, 4.243, 1.95], [3.219, 6.568, 1.495], [8.734, 8.802, 9.943], [5.278, 1.807, 0.772], [6.476, 9.621, 1.017], [2.155, 4.812, 2.486], [3.365, 3.08, 6.551], [6.508, 8.94, 8.46], [6.042, 4.044, 7.21], [4.312, 8.368, 0.266], [3.078, 1.557, 8.369], [10.216, 9.257, 1.189], [7.319, 6.529, 8.729], [7.396, 6.651, 4.022], [1.231, 8.101, 6.224], [0.785, 1.072, 0.787], [2.486, 0.806, 6.337], [10.233, 2.402, 6.462], [5.423, 7.438, 6.231], [6.206, 8.912, 3.8], [2.314, 6.894, 3.719], [4.954, 0.429, 3.081], [10.161, 0.843, 3.123], [6.29, 0.94, 8.415], [9.907, 5.128, 9.079], [1.147, 9.803, 8.652], [8.643, 0.607, 7.961], [4.969, 5.552, 4.84], [1.307, 6.705, 9.3], [0.133, 2.383, 9.207], [4.635, 6.214, 10.047], [4.216, 3.632, 9.263], [2.97, 8.245, 8.204], [7.958, 8.409, 6.322], [5.691, 3.019, 3.942]], "Zr": [[3.422, 4.702, 0.453], [4.19, 2.235, 2.592], [1.189, 1.035, 4.771], [4.798, 7.598, 8.423], [10.101, 0.236, 9.722], [6.103, 5.009, 3.216]]}}, "run_times": ["melt and quench on the learned potential PET-MAD-S 1.6 (with VASP's single points, to correct its pressure), 6 runs (98 atoms): 3,062 to 4,499 s each on 4 vCPUs (AMD EPYC, Intel Xeon).", "r²SCAN+rVV10 relaxation in VASP, 6 runs (98 atoms): 146 to 539 s each on 16 vCPUs (AMD EPYC, Intel Xeon).", "r²SCAN response to a field in VASP, 4 runs (98 atoms): 684 to 886 s each on 16 vCPUs (AMD EPYC, Intel Xeon).", "r²SCAN+rVV10 force constants in VASP, 4 runs (98 atoms): 355 to 585 s each on 16 vCPUs (AMD EPYC).", "r²SCAN+rVV10 elastic constants in VASP, 6 runs (98 atoms): 386 to 680 s each on 16 vCPUs (AMD EPYC, Intel Xeon).", "HSE06 levels in VASP, 4 runs (98 atoms): 90 to 110 s each on 16 vCPUs (Intel Xeon).", "r²SCAN optical spectrum in VASP, 4 runs (98 atoms): 225 to 741 s each on 16 vCPUs (AMD EPYC, Intel Xeon).", "r²SCAN response to a field in VASP (again, by damped steps, as the Born charges had missed their sum rule) (98 atoms): 955 s on 16 vCPUs (AMD EPYC)."]}